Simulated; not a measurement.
{"formula": "Ni2PtSe4", "space_group": "P-1", "property": "plasma frequency and Fermi velocity", "method": {"name": "r²SCAN", "program": "The DFT code and BoltzTraP2 26.3.1", "known_error": "In our tests on 28 metals, its plasma frequencies missed the measured ones by 13% in the median and were mostly too high, most of all in the magnets Fe and FeSn, at 1.7 and 2.6 times the measured."}, "notes": ["BoltzTraP2 interpolated the bands from 2356 irreducible k-points. The sums over the Fermi surface are at 300 K, without spin–orbit coupling. The plasma frequency is Drude's, unscreened. All electrons are taken to have one mean free path λ, which isn't calculated. Correlations that make electrons heavier are left out."], "values": {"plasma_frequency_eV": 3.25, "rms_fermi_velocity_1e5_m_per_s": 3.73, "resistivity_times_mean_free_path_1e-16_ohm_m2": 18.3, "lowest_plasma_frequency_eV": 2.75, "highest_plasma_frequency_eV": 3.8, "resistivity_times_mean_free_path_along_best_axis_1e-16_ohm_m2": 14.1, "resistivity_times_mean_free_path_along_worst_axis_1e-16_ohm_m2": 23.8}, "structure": {"cell": {"a": 3.886, "b": 5.946, "c": 6.145, "alpha": 66.83, "beta": 79.27, "gamma": 84.61}, "sites": [["Ni", "2i", 0.3672, 0.3221, 0.4438], ["Pt", "1a", 0, 0, 0], ["Se", "2i", 0.0915, 0.456, 0.747], ["Se", "2i", 0.4224, 0.0354, 0.2581]], "relaxed_in": "r²SCAN", "starting_structure": "a calculated one from the Alexandria database"}, "ground_state": {"method": "r²SCAN", "program": "dft", "energy_above_hull_meV_per_atom": 72, "magnetic_order": "none"}, "notes_on_the_results": {"notes": ["The plasma frequency is 3.80 eV at 9° from [011], 3.12 at 24° from the normal to the bc plane and 2.75 at 10° from [1−11], with a root mean square of 3.25. On their own k-mesh, these sums have 0.53 states per eV and atom at the Fermi level.", "The resistivity times λ is 14.1 × 10⁻¹⁶ Ω m² at 11° from [011], 19.6 at 18° from the normal to the bc plane and 23.8 at 16° from [1−11], with a harmonic mean of 18.3."]}, "run_times": {"this_property": ["r²SCAN single point with band energies, 6 runs (7 atoms, 360 k-points): from 14 s (bands at 320 k-points) to 21 s (bands at 842 k-points) on 16 vCPUs (AMD EPYC), summing to 1.9 min.", "BoltzTraP2, band interpolation and Boltzmann transport, 3 runs (7 atoms): from 3 s (5 bands, 295 irreducible k-points) to 16 s (6 bands, 2,356 irreducible k-points) on 4 vCPUs (Intel Xeon), summing to 23 s.", "Together these used 31 vCPU-minutes."]}}